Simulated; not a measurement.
{"formula": "NaP4N7", "space_group": "C2/c", "property": "band gap under pressure", "method": {"name": "r²SCAN, from cells of slightly less and more volume with the shape and atoms relaxed, at 0 K", "program": "dft", "known_error": "In our tests of r²SCAN on nine mostly stiff crystals without moments, the gap's dE/d ln V was on average 1.0 eV from the measured one and its dE/dP 7 meV per GPa, though a soft crystal's error per GPa can be many times that."}, "notes": ["The remaining notes are on the crystal's structure and ground state.", "The gap in r²SCAN is typically 20 to 30% too narrow, by our tests."], "values": {"gap_slope_with_pressure_meV_per_GPa": -16.8, "gap_slope_with_log_volume_eV": 1.91, "least_direct_gap_slope_with_log_volume_eV": 2.3, "hydrostatic_bulk_modulus_GPa": 114}, "structure": {"cell": {"a": 12.333, "b": 8.525, "c": 5.146, "beta": 102.67}, "sites": [["Na", "4e", 0, 0.2069, 0.25], ["P", "8f", 0.1225, 0.4188, 0.7864], ["P", "8f", 0.1724, 0.0771, 0.8015], ["N", "4e", 0, 0.521, 0.25], ["N", "8f", 0.1303, 0.0488, 0.07], ["N", "8f", 0.1425, 0.2491, 0.6881], ["N", "8f", 0.1845, 0.4515, 0.1081]], "relaxed_in": "r²SCAN", "starting_structure": "a calculated one from the Materials Project"}, "ground_state": {"method": "r²SCAN", "program": "dft", "energy_above_hull_meV_per_atom": 0, "band_gap_eV": 4.85, "magnetic_order": "none"}, "notes_on_the_results": {"notes": ["With 2% less and more volume (steps of 0.02 in ln V), and the shape and atoms relaxed, the pressure changes by +2.41 and −2.14 GPa, which is a bulk modulus of 114 GPa. Each 1% of volume changes a by 0.41%, b by 0.35% and c by 0.21%, and the angles too.", "The r²SCAN gap changes by −36 meV when squeezed and by +40 meV when stretched, so dE/d ln V is 1.91 eV and dE/dP is −16.8 meV per GPa.", "The least direct gap changes by −43 meV when squeezed and by +49 meV when stretched, so its dE/d ln V is 2.30 eV and its dE/dP is −20.3 meV per GPa."]}, "run_times": {"this_property": ["r²SCAN relaxation in a fixed cell, 9 runs (24 atoms, 147 k-points): from 12 s (2 steps) to 31 s (6 steps) on 16 vCPUs (AMD EPYC), summing to 3.2 min.", "r²SCAN single point with band energies, 3 runs (24 atoms, 36 k-points, bands at 61 k-points): 8 to 11 s each on 16 vCPUs (AMD EPYC), summing to 28 s.", "Together these used 59 vCPU-minutes."]}}